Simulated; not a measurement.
{"formula": "SnF2", "space_group": "C2/m", "property": "relaxed structure and formation energy", "method": {"name": "r²SCAN+rVV10", "program": "our DFT code", "known_error": "On layered crystals in our tests, it missed measured formation enthalpies by 0.08 eV per atom and volumes by 1.9% on average; but in 131 F-rich crystals, r²SCAN+rVV10, mostly without a U, made every volume smaller than the measured one, by 6% on average. Its competing phases and elements may have used any of our builds. Put on one zero, their energies agreed within 0.13 meV per atom in nine of ten, but about one magnetic run in fifty ended in another state."}, "notes": ["The values with spin–orbit coupling rest on a further run, with no atom moved. All the others leave it out. In our tests on six compounds, our DFT code and VASP differed by 0.01 eV per atom on average in the coupling's effect on the formation energy.", "The hull is built from a list of measured and predicted phases of these elements, in the same method. Most of those were relaxed by a learned potential and then loosely by DFT, which in a few left the potential's cell as it was.", "A label such as F1 counts that element's sites, in the structure's order.", "The formation energy is relative to grey Sn and F₂ molecules.", "The gap of a halide in r²SCAN+rVV10 is typically 25 to 35% too narrow, by our tests."], "structure": {"cell": {"a": 8.864, "b": 4.357, "c": 6.624, "beta": 125.96}, "sites": [["Sn", "4i", 0.2456, 0, 0.2676], ["F", "4i", 0.0256, 0, 0.8314], ["F", "4i", 0.2931, 0, 0.6497]], "relaxed_in": "r²SCAN+rVV10", "before_relaxation": {"source": "a calculated one from the Alexandria database", "space_group": "C2/m", "cell": {"a": 8.589, "b": 4.431, "c": 7.19, "beta": 125.02}, "sites": [["Sn", "4i", 0.2425, 0, 0.2737], ["F", "4i", 0.0518, 0, 0.8589], ["F", "4i", 0.2841, 0, 0.6315]]}}, "values": {"formation_energy_eV_per_atom": -2.4, "energy_above_hull_meV_per_atom": 46, "cohesive_energy_eV_per_atom": 4.15, "band_gap_eV": 3.49, "gap_is_direct": false, "least_direct_gap_eV": 3.71, "density_g_per_cm3": 5.03, "volume_Å3_per_atom": 17.26, "magnetic_order": "none", "formation_energy_with_spin_orbit_eV_per_atom": -2.389, "band_gap_with_spin_orbit_eV": 3.47, "least_direct_gap_with_spin_orbit_eV": 3.68, "dimensions_of_bonding": 2, "is_polar": false, "nearest_neighbours_Å": {"Sn–F": 2.09}, "neighbours": {"Sn": "5 F at 2.09 to 2.35 Å", "F1": "2 Sn at 2.09 and 2.35 Å (111° apart)", "F2": "3 Sn (1 at 2.31 and 2 at 2.32 Å)"}, "shortest_distances_of_other_pairs_Å": {"Sn–Sn": 3.66}, "lowest_mixture_of_other_formulas": [{"formula": "Sn7F16", "space_group": "C2/c", "share_of_atoms": 0.958, "formation_energy_eV_per_atom": -2.523, "structure_is_by_analogy": true}, {"formula": "Sn", "share_of_atoms": 0.042}], "energy_above_that_mixture_meV_per_atom": 17}, "measured": ["Measured on SnF2 (C2/c): cohesive energy 3.81 eV per atom (heats of formation).", "Measured on SnF2 (monoclinic, C2/c): density 4.87 g/cm³ (single crystal).", "Measured on SnF2 (monoclinic, C2/c): density 4.875 g/cm³ (single crystal, 293 K, X-ray).", "Measured on SnF2 (monoclinic, C2/c): density 4.78 g/cm³ (292 K).", "Measured on SnF2 (C2/c): formation enthalpy -648.5 kJ/mol, or -2.24 eV/atom (298.15 K).", "Measured on SnF2 (monoclinic, C2/c): formation enthalpy -2.24 eV/atom.", "Measured on SnF2 (monoclinic, C2/c): formation enthalpy -649 kJ/mol.", "Measured on SnF2 (P212121): volume 18.11 Å³/atom (diffraction)."], "notes_on_the_results": {"notes": ["DFT reaches this structure both by itself and after a learned potential has taken the relaxation's first steps. No distortion of lower symmetry was looked for, except any that an order of spins or orbitals brings, so the crystal may be unstable against one.", "Through its 5 F, Sn shares edges with 3 Sn, and corners with 2 Sn (Sn–F–Sn 140°).", "The strongest bonds, judged by their lengths, form layers, and the shortest contact between those is F–F at 3.23 Å.", "The crystal lies 46 meV per atom above another structure of this formula, one from our own calculations in space group Pbcn. That structure has a formation energy of −2.446 eV per atom and 16.4 Å³ per atom, and is listed with 12 atoms in its primitive cell. On its own mesh of k-points, that structure's gap is 3.2 eV in r²SCAN+rVV10.", "Another structure of this formula, a measured one (COD 1523455) in space group C2/c, lies 40 meV per atom below the crystal.", "No moments survive from a start with parallel spins.", "The band gap is indirect, from a point near k = (0, 0.35, 0) to a point near k = (0.74, 0, −0.66). The least direct gap lies at a point near k = (0.47, 0.48, −0.42). Here k is in the reciprocal axes of the conventional cell."]}, "run_times": {"relaxation_and_ground_state": ["The learned potential PET-MAD, first guess at the structure, which DFT may not use (6 atoms): 11 s on 4 vCPUs (Intel Xeon).", "Our DFT code, r²SCAN+rVV10 single point, 3 runs (6 atoms): from 5 s (60 k-points) to 9 s (100 k-points, spin-polarised) on 4 vCPUs (AMD EPYC), summing to 21 s.", "Our DFT code, r²SCAN+rVV10 relaxation, 3 runs (6 atoms): from 10 s (60 k-points, 6 steps) to 13 s (100 k-points, 9 steps) on 4 vCPUs (AMD EPYC), summing to 33 s.", "Our DFT code, r²SCAN+rVV10 relaxation (6 atoms, 405 k-points, 2 steps): 7 s on 16 vCPUs (AMD EPYC).", "Our DFT code, r²SCAN+rVV10 single point with band energies, 3 runs (6 atoms, 96 k-points): from 6 s (bands at 29 k-points) to 13 s (bands at 187 k-points) on 4 vCPUs (AMD EPYC), summing to 26 s.", "Our DFT code, r²SCAN+rVV10+SOC single point with band energies (6 atoms, 60 k-points, bands at 14 k-points): 8 s on 4 vCPUs (AMD EPYC).", "Together these used 8.5 vCPU-minutes."]}}